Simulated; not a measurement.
{"formula": "Sr3Ag2Au9", "space_group": "Immm", "property": "relaxed structure and formation energy", "method": {"name": "r²SCAN", "program": "dft", "known_error": "On alloys and other crystals with few anions or none in our tests, it missed measured formation enthalpies by 0.05 eV per atom and volumes by 1.5% on average. Its competing phases and elements may have used any of our builds. Put on one zero, their energies agreed within 0.13 meV per atom in nine of ten, but about one magnetic run in fifty ended in another state."}, "notes": ["A learned potential took the relaxation's first steps, and DFT finished it. No distortion of lower symmetry was looked for, except any that an order of spins or orbitals brings, so the crystal may be unstable against one.", "The values with spin–orbit coupling rest on a further run, with no atom moved. All the others leave it out.", "The hull is built from a list of measured and predicted phases of these elements, in the same method. Most of those were relaxed by a learned potential and then loosely by DFT, which in a few left the potential's cell as it was.", "In our tests the cohesive energies of 22 transition metals missed by 0.4 eV per atom on average, and a compound carries its elements' errors in proportion.", "The states at the Fermi level are averaged over about 0.1 eV.", "A label such as Sr1 counts that element's sites, in the structure's order.", "The formation energy is relative to fcc Sr (ferromagnetic in r²SCAN, unlike the real metal; the moments lower that metal by about 8 meV per Sr atom), fcc Ag and fcc Au.", "Our list of phases has no other structure of this formula, so none was compared."], "values": {"formation_energy_eV_per_atom": -0.539, "energy_above_hull_meV_per_atom": 11, "cohesive_energy_eV_per_atom": 3.53, "band_gap_eV": 0.0, "states_at_fermi_level_per_eV_per_atom": 0.25, "unenhanced_sommerfeld_coefficient_mJ_per_K2_per_mol_of_atoms": 0.59, "density_g_per_cm3": 11.94, "volume_Å3_per_atom": 22.36, "magnetic_order": "none", "formation_energy_with_spin_orbit_eV_per_atom": -0.533, "band_gap_with_spin_orbit_eV": 0.0, "states_at_fermi_level_with_spin_orbit_per_eV_per_atom": 0.26, "dimensions_of_bonding": 3, "is_polar": false, "nearest_neighbours_Å": {"Au–Au": 2.72, "Ag–Au": 2.86, "Sr–Au": 3.24}, "neighbours": {"Sr1": "12 Au (4 at 3.28 and 8 at 3.50 Å)", "Sr2": "14 Au at 3.24 to 3.65 Å and 2 Ag at 3.33 Å", "Ag": "8 Au (2 at 2.86, 4 at 2.90 and 2 at 2.95 Å) and 2 Sr at 3.33 Å", "Au1": "4 Au at 2.78 Å, 4 Ag at 2.95 Å and 4 Sr at 3.61 Å", "Au2": "4 Au (2 at 2.76, 1 at 2.78 and 1 at 2.99 Å), 2 Ag at 2.90 Å and 4 Sr (1 at 3.28, 2 at 3.33 and 1 at 3.65 Å) [1 more Au at 3.45 Å]", "Au3": "4 Au (1 at 2.72, 2 at 2.76 and 1 at 2.99 Å), 1 Ag at 2.86 Å and 5 Sr (2 at 3.24, 2 at 3.50 and 1 at 3.64 Å)"}, "shortest_distances_of_other_pairs_Å": {"Ag–Ag": 3.68}, "lowest_mixture_of_other_formulas": [{"formula": "SrAu2", "space_group": "Imma", "share_of_atoms": 0.476, "formation_energy_eV_per_atom": -0.793, "structure_is_from": "the Materials Project"}, {"formula": "SrAu5", "space_group": "P6/mmm", "share_of_atoms": 0.333, "formation_energy_eV_per_atom": -0.482, "structure_is_from": "the Materials Project"}, {"formula": "Ag3Au", "space_group": "Pm-3m", "share_of_atoms": 0.191, "formation_energy_eV_per_atom": -0.059, "structure_is_from": "the Materials Project"}], "energy_above_that_mixture_meV_per_atom": 11}, "structure": {"cell": {"a": 4.602, "b": 9.923, "c": 13.71}, "sites": [["Sr", "2a", 0, 0, 0], ["Sr", "4i", 0, 0, 0.2975], ["Ag", "4h", 0, 0.1854, 0.5], ["Au", "2d", 0.5, 0, 0.5], ["Au", "8l", 0, 0.2809, 0.1259], ["Au", "8l", 0, 0.3627, 0.3357]], "relaxed_in": "r²SCAN", "before_relaxation": {"source": "a calculated one from the Alexandria database", "space_group": "Immm", "cell": {"a": 4.684, "b": 9.898, "c": 13.92}, "sites": [["Sr", "2a", 0, 0, 0], ["Sr", "4i", 0, 0, 0.2975], ["Ag", "4h", 0, 0.1857, 0.5], ["Au", "2d", 0.5, 0, 0.5], ["Au", "8l", 0, 0.2807, 0.1266], ["Au", "8l", 0, 0.3612, 0.3342]]}}, "notes_on_the_results": {"notes": ["The relaxed crystal is itself among the listed phases, one from Alexandria.", "No lower state came from starting with parallel spins."]}, "run_times": {"relaxation_and_ground_state": ["The learned potential PET-MAD, first guess at the structure, which DFT may not use (14 atoms): 12 s on 4 vCPUs (AMD EPYC).", "r²SCAN single point, 2 runs (14 atoms): 10 s (135 k-points, light settings) and 28 s (45 k-points, spin-polarised) on 4 vCPUs (AMD EPYC).", "r²SCAN single point, 3 runs (14 atoms): from 7 s (135 k-points, spin-polarised, light settings) to 19 s (288 k-points) on 16 vCPUs, summing to 41 s.", "r²SCAN relaxation (14 atoms, 135 k-points, 5 steps): 20 s on 16 vCPUs (Intel Xeon).", "r²SCAN single point with band energies (14 atoms, 135 k-points, bands at 148 k-points): 33 s on 16 vCPUs (Intel Xeon).", "r²SCAN single point with density of states (14 atoms, 81 k-points, 648-point k-mesh for the density of states): 17 s on 16 vCPUs (Intel Xeon).", "r²SCAN+SOC single point with density of states (14 atoms, 81 k-points, 648-point k-mesh for the density of states): 79 s on 16 vCPUs (Intel Xeon).", "Together these used 54 vCPU-minutes."]}}